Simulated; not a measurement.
{"material": "monolayer SnSe₂ on Pd(111)", "family": "contacts to monolayer semiconductors", "design": {"channel": "SnSe2", "contact": "Pd", "face": null}, "system": "monolayer SnSe₂ on Pd(111)", "channel": "SnSe₂", "contact": "Pd", "contact_structure": "fcc", "contact_face": "(111)", "method": "One unstrained sheet on a slab of the contact, relaxed in r²SCAN+rVV10 by our DFT code, with 0.1 eV of Gaussian smearing, from a structure that the learned potential PET-MAD had chosen and relaxed. The free sheet's HSE06 band edges, with spin–orbit shifts from r²SCAN in VASP, are placed by the electrostatic potential at the sheet's innermost atoms. The values are the cells' weighted mean.", "check_against_measurements": {"summary": "Against published spectra of 18 monolayers on clean conductors (such as those of Bruix et al.), hole barriers were 0.20 eV off (root mean square, and 0.64 at worst), and the change from one channel to another 0.13 eV off, while three monolayer transistors' electron barriers (Xing et al. and Liu et al.) were 0.16 to 0.63 eV under the calculated ones. The change from one contact to another is much less sure: in those spectra it was 0.23 eV off, no better than predicting no change (0.20), and in devices, mostly of thicker flakes that were calculated as one sheet, it was 0.34 eV off against 0.42, a gain that rests on one laboratory's series, with only 5 of 14 large calculated changes measured at half their size or more. One more measured contact gave no result, as its relaxation didn't settle. A later comparison, with one spectrum each of MoSSe, WSSe, PtTe₂, phosphorene, arsenene and PbI₂ (such as that of Sakano et al.), was worse: their hole barriers were 0.38 eV off (0.73 for phosphorene), and a change of channel 0.41 eV, against 0.73 for predicting none. Beyond those, only the dichalcogenides of Mo and W, PtSe₂, InSe and GaSe were compared. The other properties, the metallic compounds and most of the other contacts weren't.", "properties": {"electron barrier": {"bar": "missed, with an error of 0.23 eV in a change of contact in spectra, against 0.20 for predicting no change, though it met the bar in devices and, over all the spectra, for a change of channel", "least_change_taken_as_resolved": "0.45 eV"}, "hole barrier": {"bar": "missed, with an error of 0.23 eV in a change of contact in spectra, against 0.20 for predicting no change, though it met the bar in devices and, over all the spectra, for a change of channel", "least_change_taken_as_resolved": "0.45 eV"}}, "failed": {"a barrier's change between two contacts, against spectra": "an error in a change of 0.23 eV, against a bar of 0.40 and 0.20 for predicting no change, though it beat that against devices"}}, "limits": "This is an ideal, clean and static contact to an undoped sheet, unlike a metal that is evaporated straight onto one. The free sheet's edges are moved rigidly, which leaves out the contact's screening of the gap and the mixing of their states. Barriers read from transistors can be far lower. Only pure Fe, Co and Ni have spin, and no charge density wave is looked for, though a contact's free top layer can relax into one. The sheet can shift one thin slab's work function by up to about 0.3 eV.", "caution": "Some of these results are doubtful; see the notes after them.", "definitions": "The electron barrier is the sheet's conduction edge less the Fermi level, and the hole barrier the Fermi level less its valence edge. The spacing is between the two facing planes of atoms. The work of separation parts the two without letting either relax.", "free_sheet": {"structure": "1T", "lattice_A": [3.816, 3.816], "ionisation_energy_eV": 6.482, "electron_affinity_eV": 5.047}, "values": {"electron_barrier_eV": 0.179, "hole_barrier_eV": 1.256, "work_function_of_slab_underside_eV": 5.275, "vacuum_level_change_on_adding_sheet_eV": -0.107, "rigid_work_of_separation_J_per_m2": 2.044, "spacing_between_outer_planes_A": 2.062}, "cells": [{"contact_thickness": "4 planes", "contact_strains": [0.0182, 0.0182], "area_A2": 88.29, "weight": 0.5, "values": {"electron_barrier_eV": 0.172, "hole_barrier_eV": 1.263, "work_function_of_slab_underside_eV": 5.267, "vacuum_level_change_on_adding_sheet_eV": -0.106, "rigid_work_of_separation_J_per_m2": 2.031, "spacing_between_outer_planes_A": 2.06}, "largest_force_eV_per_A": 0.034, "structure_from_learned_potential": {"cell_A": [[-1.908, 9.915, 0.0], [-7.632, -6.61, 0.0], [0.0, 0.0, 26.353]], "symbols": ["Sn", "Se", "Se", "Sn", "Se", "Se", "Sn", "Se", "Se", "Sn", "Se", "Se", "Sn", "Se", "Se", "Sn", "Se", "Se", "Sn", "Se", "Se", "Pd", "Pd", "Pd", "Pd", "Pd", "Pd", "Pd", "Pd", "Pd", "Pd", "Pd", "Pd", "Pd", "Pd", "Pd", "Pd", "Pd", "Pd", "Pd", "Pd", "Pd", "Pd", "Pd", "Pd", "Pd", "Pd", "Pd", "Pd", "Pd", "Pd", "Pd", "Pd", "Pd", "Pd", "Pd", "Pd", "Pd", "Pd", "Pd", "Pd", "Pd", "Pd", "Pd", "Pd", "Pd", "Pd", "Pd", "Pd", "Pd", "Pd", "Pd", "Pd"], "positions_A": [[-10.021, 0.713, 17.575], [-10.029, 2.865, 19.345], [-8.201, 1.983, 15.577], [-11.816, 3.975, 17.666], [-11.87, 6.211, 19.14], [-9.745, 5.089, 15.579], [-8.076, 3.977, 17.931], [-8.075, 6.226, 19.342], [-6.28, 4.873, 15.58], [-9.941, 7.292, 17.572], [-10.024, 9.494, 19.134], [-7.944, 8.585, 15.491], [-4.281, 3.931, 17.585], [-4.253, 6.152, 19.14], [-2.362, 5.082, 15.964], [-6.216, 7.215, 17.662], [-6.173, 9.486, 19.127], [-4.489, 8.407, 15.493], [-8.116, 10.662, 17.665], [-8.046, 12.762, 19.353], [-6.063, 11.484, 15.49], [-0.0, -0.029, 13.885], [-1.267, 2.559, 13.64], [-2.781, 0.289, 13.792], [-4.38, -2.058, 13.793], [-6.044, -4.308, 13.892], [-2.349, 5.084, 13.656], [-3.991, 2.922, 13.602], [-5.613, 0.499, 13.79], [-7.288, -1.864, 13.602], [-3.403, 7.586, 13.603], [-5.082, 5.412, 13.639], [-6.731, 3.067, 13.886], [-8.335, 0.674, 13.638], [-8.22, 2.373, 11.449], [-7.486, -5.0, 11.449], [-1.468, -0.678, 11.449], [-4.99, 6.949, 11.449], [-6.605, 4.661, 11.449], [-1.027, 4.152, 11.449], [-2.642, 1.864, 11.449], [-4.256, -0.424, 11.449], [-5.871, -2.712, 11.449], [-2.202, 6.695, 11.449], [-3.816, 4.407, 11.449], [-5.431, 2.118, 11.449], [-7.045, -0.17, 11.449], [-6.898, 1.441, 9.231], [-8.073, 3.983, 9.231], [-2.055, 8.305, 9.231], [-3.669, 6.017, 9.231], [-5.284, 3.729, 9.231], [-7.339, -3.39, 9.231], [-1.321, 0.932, 9.231], [-2.936, -1.356, 9.231], [-4.55, -3.644, 9.231], [-8.513, -0.847, 9.231], [-2.495, 3.474, 9.231], [-4.11, 1.186, 9.231], [-5.724, -1.102, 9.231], [-5.578, 0.508, 7.0], [-6.752, 3.051, 7.0], [-8.366, 0.763, 7.0], [-2.348, 5.084, 7.0], [-3.963, 2.796, 7.0], [-6.018, -4.322, 7.0], [0.0, 0.0, 7.0], [-3.523, 7.627, 7.0], [-5.137, 5.339, 7.0], [-7.192, -1.78, 7.0], [-1.174, 2.542, 7.0], [-2.789, 0.254, 7.0], [-4.403, -2.034, 7.0]]}, "structure_after_dft": {"cell_A": [[-1.908, 9.915, 0.0], [-7.632, -6.61, 0.0], [0.0, 0.0, 26.353]], "symbols": ["Sn", "Se", "Se", "Sn", "Se", "Se", "Sn", "Se", "Se", "Sn", "Se", "Se", "Sn", "Se", "Se", "Sn", "Se", "Se", "Sn", "Se", "Se", "Pd", "Pd", "Pd", "Pd", "Pd", "Pd", "Pd", "Pd", "Pd", "Pd", "Pd", "Pd", "Pd", "Pd", "Pd", "Pd", "Pd", "Pd", "Pd", "Pd", "Pd", "Pd", "Pd", "Pd", "Pd", "Pd", "Pd", "Pd", "Pd", "Pd", "Pd", "Pd", "Pd", "Pd", "Pd", "Pd", "Pd", "Pd", "Pd", "Pd", "Pd", "Pd", "Pd", "Pd", "Pd", "Pd", "Pd", "Pd", "Pd", "Pd", "Pd", "Pd"], "positions_A": [[-9.991, 0.729, 17.491], [-10.024, 2.88, 19.148], [-8.078, 1.894, 15.756], [-11.855, 4.018, 17.495], [-11.881, 6.202, 19.051], [-9.876, 5.034, 15.754], [-8.071, 3.983, 17.713], [-8.052, 6.229, 19.144], [-6.258, 5.021, 15.757], [-9.93, 7.277, 17.486], [-9.991, 9.49, 19.05], [-7.993, 8.425, 15.732], [-4.292, 3.95, 17.496], [-4.247, 6.18, 19.052], [-2.351, 5.085, 15.932], [-6.15, 7.245, 17.492], [-6.163, 9.492, 19.005], [-4.325, 8.441, 15.731], [-8.116, 10.606, 17.493], [-8.047, 12.759, 19.15], [-6.172, 11.606, 15.728], [0.0, -0.018, 13.824], [-1.211, 2.55, 13.671], [-2.783, 0.249, 13.723], [-4.411, -2.038, 13.724], [-6.031, -4.315, 13.824], [-2.348, 5.084, 13.617], [-3.957, 2.855, 13.654], [-5.577, 0.514, 13.723], [-7.245, -1.805, 13.654], [-3.475, 7.592, 13.654], [-5.111, 5.365, 13.671], [-6.737, 3.058, 13.824], [-8.356, 0.726, 13.672], [-8.22, 2.373, 11.472], [-7.486, -5.0, 11.472], [-1.468, -0.678, 11.472], [-4.99, 6.949, 11.472], [-6.605, 4.661, 11.472], [-1.027, 4.152, 11.472], [-2.642, 1.864, 11.472], [-4.256, -0.424, 11.472], [-5.871, -2.712, 11.472], [-2.202, 6.695, 11.472], [-3.816, 4.407, 11.472], [-5.431, 2.118, 11.472], [-7.045, -0.17, 11.472], [-6.898, 1.441, 9.266], [-8.073, 3.983, 9.266], [-2.055, 8.305, 9.266], [-3.669, 6.017, 9.266], [-5.284, 3.729, 9.266], [-7.339, -3.39, 9.266], [-1.321, 0.932, 9.266], [-2.936, -1.356, 9.266], [-4.55, -3.644, 9.266], [-8.513, -0.847, 9.266], [-2.495, 3.474, 9.266], [-4.11, 1.186, 9.266], [-5.724, -1.102, 9.266], [-5.578, 0.508, 7.042], [-6.752, 3.051, 7.042], [-8.366, 0.763, 7.042], [-2.348, 5.084, 7.042], [-3.963, 2.796, 7.042], [-6.018, -4.322, 7.042], [0.0, 0.0, 7.042], [-3.523, 7.627, 7.042], [-5.137, 5.339, 7.042], [-7.192, -1.78, 7.042], [-1.174, 2.542, 7.042], [-2.789, 0.254, 7.042], [-4.403, -2.034, 7.042]]}}, {"contact_thickness": "5 planes", "contact_strains": [0.0182, 0.0182], "area_A2": 88.29, "weight": 0.5, "values": {"electron_barrier_eV": 0.186, "hole_barrier_eV": 1.249, "work_function_of_slab_underside_eV": 5.282, "vacuum_level_change_on_adding_sheet_eV": -0.107, "rigid_work_of_separation_J_per_m2": 2.056, "spacing_between_outer_planes_A": 2.063}, "largest_force_eV_per_A": 0.025, "structure_from_learned_potential": {"cell_A": [[-1.908, 9.915, 0.0], [-7.632, -6.61, 0.0], [0.0, 0.0, 28.571]], "symbols": ["Sn", "Se", "Se", "Sn", "Se", "Se", "Sn", "Se", "Se", "Sn", "Se", "Se", "Sn", "Se", "Se", "Sn", "Se", "Se", "Sn", "Se", "Se", "Pd", "Pd", "Pd", "Pd", "Pd", "Pd", "Pd", "Pd", "Pd", "Pd", "Pd", "Pd", "Pd", "Pd", "Pd", "Pd", "Pd", "Pd", "Pd", "Pd", "Pd", "Pd", "Pd", "Pd", "Pd", "Pd", "Pd", "Pd", "Pd", "Pd", "Pd", "Pd", "Pd", "Pd", "Pd", "Pd", "Pd", "Pd", "Pd", "Pd", "Pd", "Pd", "Pd", "Pd", "Pd", "Pd", "Pd", "Pd", "Pd", "Pd", "Pd", "Pd", "Pd", "Pd", "Pd", "Pd", "Pd", "Pd", "Pd", "Pd", "Pd", "Pd", "Pd", "Pd", "Pd"], "positions_A": [[-8.404, 2.997, 19.787], [-8.41, 5.147, 21.561], [-6.583, 4.27, 17.796], [-10.196, 6.26, 19.884], [-10.255, 8.496, 21.357], [-8.13, 7.377, 17.794], [-6.458, 6.266, 20.15], [-6.454, 8.511, 21.571], [-4.666, 7.161, 17.794], [-8.317, 9.576, 19.8], [-8.407, 11.784, 21.352], [-6.328, 10.873, 17.708], [-2.661, 6.219, 19.794], [-2.632, 8.437, 21.356], [-0.732, 7.366, 18.181], [-4.598, 9.501, 19.885], [-4.554, 11.774, 21.346], [-2.873, 10.692, 17.713], [-6.497, 12.949, 19.883], [-6.425, 15.051, 21.567], [-4.446, 13.772, 17.708], [0.12, -0.039, 15.821], [-1.165, 2.575, 16.012], [-2.764, 0.23, 16.011], [-4.431, -2.02, 16.106], [-6.016, -4.352, 16.104], [-2.376, 5.208, 15.819], [-3.998, 2.786, 16.008], [-5.674, 0.424, 15.82], [-7.286, -1.763, 15.857], [-3.466, 7.701, 15.856], [-5.116, 5.355, 16.104], [-6.72, 2.962, 15.856], [-8.369, 0.763, 15.873], [-8.22, 2.373, 13.663], [-7.486, -5.0, 13.663], [-1.468, -0.678, 13.663], [-4.99, 6.949, 13.663], [-6.605, 4.661, 13.663], [-1.027, 4.152, 13.663], [-2.642, 1.864, 13.663], [-4.256, -0.424, 13.663], [-5.871, -2.712, 13.663], [-2.202, 6.695, 13.663], [-3.816, 4.407, 13.663], [-5.431, 2.118, 13.663], [-7.045, -0.17, 13.663], [-6.898, 1.441, 11.437], [-8.073, 3.983, 11.437], [-2.055, 8.305, 11.437], [-3.669, 6.017, 11.437], [-5.284, 3.729, 11.437], [-7.339, -3.39, 11.437], [-1.321, 0.932, 11.437], [-2.936, -1.356, 11.437], [-4.55, -3.644, 11.437], [-8.513, -0.847, 11.437], [-2.495, 3.474, 11.437], [-4.11, 1.186, 11.437], [-5.724, -1.102, 11.437], [-5.578, 0.508, 9.23], [-6.752, 3.051, 9.23], [-8.366, 0.763, 9.23], [-2.348, 5.084, 9.23], [-3.963, 2.796, 9.23], [-6.018, -4.322, 9.23], [0.0, 0.0, 9.23], [-3.523, 7.627, 9.23], [-5.137, 5.339, 9.23], [-7.192, -1.78, 9.23], [-1.174, 2.542, 9.23], [-2.789, 0.254, 9.23], [-4.403, -2.034, 9.23], [-4.256, -0.424, 7.0], [-5.431, 2.118, 7.0], [-7.045, -0.17, 7.0], [-1.027, 4.152, 7.0], [-2.642, 1.864, 7.0], [-6.605, 4.661, 7.0], [-8.22, 2.373, 7.0], [-2.202, 6.695, 7.0], [-3.816, 4.407, 7.0], [-5.871, -2.712, 7.0], [-7.486, -5.0, 7.0], [-1.468, -0.678, 7.0], [-4.99, 6.949, 7.0]]}, "structure_after_dft": {"cell_A": [[-1.908, 9.915, 0.0], [-7.632, -6.61, 0.0], [0.0, 0.0, 28.571]], "symbols": ["Sn", "Se", "Se", "Sn", "Se", "Se", "Sn", "Se", "Se", "Sn", "Se", "Se", "Sn", "Se", "Se", "Sn", "Se", "Se", "Sn", "Se", "Se", "Pd", "Pd", "Pd", "Pd", "Pd", "Pd", "Pd", "Pd", "Pd", "Pd", "Pd", "Pd", "Pd", "Pd", "Pd", "Pd", "Pd", "Pd", "Pd", "Pd", "Pd", "Pd", "Pd", "Pd", "Pd", "Pd", "Pd", "Pd", "Pd", "Pd", "Pd", "Pd", "Pd", "Pd", "Pd", "Pd", "Pd", "Pd", "Pd", "Pd", "Pd", "Pd", "Pd", "Pd", "Pd", "Pd", "Pd", "Pd", "Pd", "Pd", "Pd", "Pd", "Pd", "Pd", "Pd", "Pd", "Pd", "Pd", "Pd", "Pd", "Pd", "Pd", "Pd", "Pd", "Pd"], "positions_A": [[-8.382, 3.016, 19.693], [-8.408, 5.16, 21.364], [-6.461, 4.182, 17.966], [-10.237, 6.3, 19.713], [-10.262, 8.491, 21.259], [-8.256, 7.324, 17.963], [-6.456, 6.271, 19.933], [-6.44, 8.518, 21.363], [-4.641, 7.308, 17.966], [-8.312, 9.568, 19.694], [-8.382, 11.781, 21.256], [-6.37, 10.724, 17.936], [-2.673, 6.232, 19.696], [-2.632, 8.46, 21.256], [-0.731, 7.372, 18.138], [-4.542, 9.533, 19.709], [-4.548, 11.78, 21.226], [-2.715, 10.727, 17.94], [-6.498, 12.898, 19.71], [-6.426, 15.05, 21.365], [-4.546, 13.887, 17.936], [0.05, -0.03, 15.86], [-1.166, 2.536, 15.929], [-2.795, 0.251, 15.928], [-4.415, -2.03, 16.025], [-6.014, -4.335, 16.025], [-2.346, 5.143, 15.86], [-3.961, 2.805, 15.928], [-5.628, 0.481, 15.861], [-7.228, -1.776, 15.876], [-3.5, 7.657, 15.876], [-5.126, 5.348, 16.025], [-6.736, 3.017, 15.877], [-8.365, 0.763, 15.819], [-8.22, 2.373, 13.675], [-7.486, -5.0, 13.675], [-1.468, -0.678, 13.675], [-4.99, 6.949, 13.675], [-6.605, 4.661, 13.675], [-1.027, 4.152, 13.675], [-2.642, 1.864, 13.675], [-4.256, -0.424, 13.675], [-5.871, -2.712, 13.675], [-2.202, 6.695, 13.675], [-3.816, 4.407, 13.675], [-5.431, 2.118, 13.675], [-7.045, -0.17, 13.675], [-6.898, 1.441, 11.466], [-8.073, 3.983, 11.466], [-2.055, 8.305, 11.466], [-3.669, 6.017, 11.466], [-5.284, 3.729, 11.466], [-7.339, -3.39, 11.466], [-1.321, 0.932, 11.466], [-2.936, -1.356, 11.466], [-4.55, -3.644, 11.466], [-8.513, -0.847, 11.466], [-2.495, 3.474, 11.466], [-4.11, 1.186, 11.466], [-5.724, -1.102, 11.466], [-5.578, 0.508, 9.27], [-6.752, 3.051, 9.27], [-8.366, 0.763, 9.27], [-2.348, 5.084, 9.27], [-3.963, 2.796, 9.27], [-6.018, -4.322, 9.27], [0.0, 0.0, 9.27], [-3.523, 7.627, 9.27], [-5.137, 5.339, 9.27], [-7.192, -1.78, 9.27], [-1.174, 2.542, 9.27], [-2.789, 0.254, 9.27], [-4.403, -2.034, 9.27], [-4.256, -0.424, 7.048], [-5.431, 2.118, 7.048], [-7.045, -0.17, 7.048], [-1.027, 4.152, 7.048], [-2.642, 1.864, 7.048], [-6.605, 4.661, 7.048], [-8.22, 2.373, 7.048], [-2.202, 6.695, 7.048], [-3.816, 4.407, 7.048], [-5.871, -2.712, 7.048], [-7.486, -5.0, 7.048], [-1.468, -0.678, 7.048], [-4.99, 6.949, 7.048]]}}], "notes_on_the_results": {"notes": ["in the slab's own method the sheet's conduction edge lies at −0.01 eV from the Fermi level, so with 0.1 eV of smearing electrons enter that band and hold the Fermi level there; the electron barrier uses HSE06's edge with its spin–orbit shift, which lies at +0.19 eV from that one", "the sheet is bound by over 2 J/m², so mixed states probably fill its gap, and the barriers only say where the free sheet's edges would lie"]}, "run_times": ["starting structure from the learned potential PET-MAD, 2 runs (73 to 86 atoms): 82 to 88 s each on 16 vCPUs (AMD EPYC).", "r²SCAN+rVV10 relaxation in our DFT code, 2 runs (73 to 86 atoms): 1,443 to 1,719 s each on 16 vCPUs (AMD EPYC, Intel Xeon).", "r²SCAN+rVV10 single point in our DFT code, 2 runs (73 to 86 atoms): 235 to 315 s each on 60 vCPUs (AMD EPYC).", "r²SCAN+rVV10 single points on the whole and its two parts in our DFT code, 2 runs (73 to 86 atoms): 164 to 318 s each on 16 vCPUs (AMD EPYC, Intel Xeon)."]}